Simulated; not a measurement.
{"material": "amorphous SiO₂/largely crystalline HfO₂ with an oxide layer of Tc", "family": "dipole layers between amorphous silica and largely crystalline hafnia", "design": {"dopant": "Tc", "codopant": null, "share": 50}, "added_cations_1e14_per_cm2": {"Tc": 7.26}, "method": "Learned potentials made this structure. NEP89 quenched the two films, and PET-MAD relaxed them, and then, with every mass set to 25 u, melted the middle of the stack at 5000 K, held it at 3200 K for 4.5 ps, cooled it to 1400 K in 9 ps and then to 100 K, and relaxed it. r²SCAN at 500 eV (PAW, Γ point, dipole correction) then relaxed it for up to 12 steps, towards 0.12 eV/Å. Atoms tagged 0 stayed where the potentials put them, and those tagged 2 moved as one body. The undoped stacks' and crystalline oxides' values were calculated beforehand in the DFT code, with the same PAW files. A threshold shift is the vacuum step of a blank, which is the same stack with a layer of HfO₂, less this stack's. In trials with Tc alone, no chain of bonds joined the silica to the hafnia in 8 of 11 cells. The shift of such a cell is that of two separate faces with the oxide between them, and not of a bonded gate stack.", "check_against_measurements": "This method missed its check: for six elements, differences between mean shifts were 0.32 V off, where 0.25 was allowed and predicting no change gives 0.44. That supports a large change's direction, and not its size. The other quantities are unchecked. No measured shift was compared for Tc.", "limits": "There is no silicon channel, gate metal or fixed charge, and the layer was put at the interface by hand. The potentials have no explicit long-range electrostatics. PET-MAD's energies favour large dipoles more than r²SCAN's do, so it probably exaggerates differences between layers. The slab's free faces can set its gap. The melt's height is fixed by an assumed volume for each oxide, which the added thickness mostly repeats.", "note": "This is one small glass. Its step scatters from glass to glass by 0.6 to 1.2 V, depending on the layer, so only the mean of many is a prediction. A state's shares are as the DFT code divides it among the atoms, and another division would give other shares.", "zero_of_the_shifts": "The blank only adds HfO₂ to HfO₂, which should shift nothing, yet its vacuum step lies 0.26 ± 0.05 V from that of the stack with no layer, for an unknown cause. So the zero of these shifts is unsure by about that much, and those from the blank were mostly more negative than the measured ones.", "r2SCAN": {"vacuum_step_hafnia_less_silica_eV": -2.671, "slab_gap_eV": 0.826, "highest_filled_state_shares": {"Si": 0.03, "O": 0.97, "Hf": 0.0, "Tc": 0.0}, "lowest_empty_state_shares": {"Si": 0.0, "O": 0.46, "Hf": 0.04, "Tc": 0.51}, "threshold_shift_V": 1.279, "largest_force_left_eV_per_angstrom": 0.114, "dopants": {"Tc": {"effective_coordination_number": 3.96, "oxygen_bond_angstrom": 1.728, "share_of_its_oxygens_on_Si": 0.0, "share_of_its_oxygens_on_Hf": 0.6}}, "Si_O_Si_bridges": 48, "oxygens_on_one_Si": 0, "O_O_bonds": 0}, "structure_from_the_learned_potentials": {"cell_angstrom": [10.5, 10.5, 32.0], "elements": "Si O O O O O O O O O Si Si O Si O O O O O Si O O Si Si Si O O Si O O O O O Si Si Si Si O O O Si O Si O O Si O Si O O O O O O O Si Si O O Si O Si Si O O Si O O O O O Si Hf Hf O Hf Hf O O O Hf O Hf O O O O O O O O O O O Hf Hf O O O O O O O O O O O Hf O O O Hf O Hf Hf O Hf O O Hf O Hf Hf O O Hf O O Hf O O Hf Hf O Hf O O O Hf O Hf O O Hf O O O O O Tc Tc O Tc O O O O O O O Tc O O O O O O O Tc O Tc O O Tc Tc O O O O O", "tags": "010010000000111110100001100110100011110101010110101010110010011000011110111212122212222222211122112221121221121212111212122211122111212111121221111111111111111111111111111111111111", "positions_angstrom": [[1.001, 0.464, 6.07], [0.786, 9.29, 9.82], [0.733, 9.462, 5.444], [10.414, 1.648, 5.729], [0.605, 0.028, 12.087], [9.079, 9.995, 8.408], [3.467, 5.588, 7.283], [7.79, 6.24, 5.082], [2.524, 7.428, 5.457], [0.857, 7.606, 7.395], [3.625, 1.691, 6.534], [9.263, 5.832, 5.665], [9.143, 1.884, 12.115], [4.196, 9.559, 11.423], [6.296, 1.964, 12.144], [7.602, 4.074, 11.994], [7.317, 6.643, 11.441], [1.061, 4.887, 7.632], [0.59, 7.686, 11.872], [0.24, 6.236, 8.025], [2.949, 3.075, 7.021], [9.174, 3.035, 7.762], [0.988, 7.881, 5.793], [8.156, 5.3, 11.118], [2.351, 3.746, 11.072], [4.939, 6.402, 5.134], [7.831, 2.153, 5.704], [0.084, 1.461, 11.455], [0.332, 6.401, 9.603], [4.55, 7.909, 7.214], [4.887, 1.853, 9.929], [6.599, 3.22, 7.762], [0.977, 0.293, 7.676], [2.572, 4.368, 7.895], [7.724, 2.514, 11.593], [0.052, 10.426, 8.933], [0.526, 6.206, 11.202], [7.432, 9.015, 10.258], [10.41, 6.859, 5.073], [5.353, 8.484, 11.842], [3.802, 6.824, 6.249], [7.772, 2.341, 9.972], [9.294, 2.764, 6.138], [8.071, 4.828, 9.529], [5.089, 1.95, 5.866], [6.439, 7.837, 10.814], [2.677, 3.954, 9.471], [7.906, 3.385, 8.739], [3.738, 3.197, 11.792], [3.947, 0.714, 7.767], [4.202, 0.528, 12.127], [9.305, 6.053, 7.289], [10.374, 1.223, 9.867], [6.349, 5.993, 7.244], [1.203, 2.653, 11.496], [4.776, 1.941, 11.55], [7.565, 9.588, 8.738], [6.233, 4.165, 5.307], [2.736, 8.957, 11.677], [6.339, 5.727, 5.638], [6.504, 0.295, 8.512], [4.97, 0.548, 8.982], [1.156, 9.138, 11.399], [2.498, 0.951, 5.622], [7.126, 8.416, 7.719], [6.422, 2.822, 6.175], [9.533, 4.225, 5.413], [9.667, 5.483, 11.652], [5.666, 7.18, 9.533], [0.142, 0.375, 19.972], [4.442, 9.778, 9.828], [5.906, 7.376, 7.949], [1.723, 3.141, 22.578], [9.778, 3.574, 19.564], [3.566, 4.25, 23.263], [8.81, 7.029, 26.499], [5.335, 8.169, 22.79], [1.806, 8.284, 24.914], [8.935, 9.388, 21.211], [1.81, 0.309, 25.109], [3.559, 9.696, 25.398], [5.309, 8.284, 24.916], [7.014, 5.608, 21.467], [0.062, 5.88, 26.922], [3.559, 3.073, 26.869], [8.809, 5.557, 25.113], [0.059, 8.319, 26.871], [5.307, 3.033, 24.913], [7.055, 3.072, 26.869], [7.058, 8.322, 26.874], [3.56, 0.632, 26.923], [0.044, 4.038, 23.348], [6.719, 8.746, 19.801], [5.378, 4.259, 21.305], [3.559, 4.444, 25.398], [0.059, 9.694, 25.401], [9.018, 2.158, 18.506], [6.757, 5.417, 19.216], [0.06, 3.071, 26.867], [7.058, 0.632, 26.927], [1.81, 3.034, 24.913], [6.918, 1.826, 22.657], [0.088, 6.905, 22.752], [3.56, 5.882, 26.925], [2.219, 4.273, 21.097], [8.808, 8.284, 24.916], [5.311, 0.308, 25.109], [3.724, 5.479, 21.472], [3.996, 5.017, 19.151], [5.308, 5.558, 25.11], [2.34, 6.973, 20.613], [7.059, 9.694, 25.403], [3.498, 6.914, 22.929], [1.811, 7.029, 26.496], [8.882, 7.944, 22.772], [0.082, 8.177, 19.26], [8.858, 3.066, 22.681], [8.808, 0.308, 25.114], [8.662, 9.859, 18.535], [5.31, 1.779, 26.496], [7.156, 4.302, 23.236], [8.809, 1.78, 26.498], [5.308, 7.029, 26.499], [7.057, 5.883, 26.923], [7.754, 9.825, 13.472], [7.219, 0.175, 21.593], [3.469, 9.441, 23.242], [0.06, 0.632, 26.923], [1.81, 1.781, 26.496], [5.349, 6.842, 21.219], [1.626, 9.333, 21.357], [1.747, 7.957, 22.862], [7.058, 4.445, 25.398], [8.21, 7.285, 18.082], [0.06, 4.445, 25.397], [3.694, 9.368, 19.611], [0.012, 9.417, 23.259], [0.024, 2.828, 21.238], [3.369, 0.053, 21.45], [1.812, 5.559, 25.106], [5.322, 2.99, 22.844], [3.555, 8.323, 26.868], [8.808, 3.033, 24.914], [7.353, 1.303, 17.94], [5.096, 7.579, 17.973], [9.325, 4.758, 17.761], [9.052, 8.37, 15.418], [7.785, 0.305, 16.174], [7.543, 2.947, 16.405], [5.491, 4.589, 18.383], [1.086, 6.795, 19.376], [5.484, 5.061, 16.785], [8.31, 8.374, 19.344], [7.004, 0.984, 19.87], [5.631, 10.418, 17.756], [1.145, 3.299, 18.583], [0.056, 5.542, 19.908], [10.249, 3.198, 15.619], [5.885, 2.886, 18.43], [6.297, 8.514, 15.414], [2.246, 1.987, 18.244], [9.185, 1.044, 22.374], [1.794, 5.222, 11.544], [8.518, 5.239, 15.128], [1.746, 6.441, 17.887], [1.501, 1.085, 22.338], [8.326, 4.057, 20.954], [5.297, 9.896, 21.626], [7.727, 9.364, 15.101], [8.444, 7.014, 20.835], [0.108, 0.105, 21.601], [3.474, 2.545, 17.238], [3.862, 1.809, 22.289], [4.468, 9.14, 18.049], [8.912, 4.029, 16.213], [7.135, 9.38, 23.275], [2.913, 1.365, 19.75], [3.277, 9.252, 16.88], [7.11, 6.913, 23.034], [1.427, 0.777, 17.437]]}, "structure_after_r2SCAN": {"cell_angstrom": [10.5, 10.5, 32.0], "elements": "Si O O O O O O O O O Si Si O Si O O O O O Si O O Si Si Si O O Si O O O O O Si Si Si Si O O O Si O Si O O Si O Si O O O O O O O Si Si O O Si O Si Si O O Si O O O O O Si Hf Hf O Hf Hf O O O Hf O Hf O O O O O O O O O O O Hf Hf O O O O O O O O O O O Hf O O O Hf O Hf Hf O Hf O O Hf O Hf Hf O O Hf O O Hf O O Hf Hf O Hf O O O Hf O Hf O O Hf O O O O O Tc Tc O Tc O O O O O O O Tc O O O O O O O Tc O Tc O O Tc Tc O O O O O", "tags": "010010000000111110100001100110100011110101010110101010110010011000011110111212122212222222211122112221121221121212111212122211122111212111121221111111111111111111111111111111111111", "positions_angstrom": [[1.001, 0.464, 6.07], [0.782, 9.289, 9.821], [0.733, 9.462, 5.444], [10.414, 1.648, 5.729], [0.614, 0.028, 12.091], [9.079, 9.995, 8.408], [3.467, 5.588, 7.283], [7.79, 6.24, 5.082], [2.524, 7.428, 5.457], [0.857, 7.606, 7.395], [3.625, 1.691, 6.534], [9.263, 5.832, 5.665], [9.145, 1.873, 12.121], [4.197, 9.55, 11.41], [6.301, 1.952, 12.146], [7.608, 4.061, 11.995], [7.311, 6.632, 11.451], [1.061, 4.887, 7.632], [0.584, 7.682, 11.879], [0.24, 6.236, 8.025], [2.949, 3.075, 7.021], [9.174, 3.035, 7.762], [0.988, 7.881, 5.793], [8.155, 5.295, 11.116], [2.353, 3.744, 11.066], [4.939, 6.402, 5.134], [7.831, 2.153, 5.704], [0.09, 1.456, 11.45], [0.319, 6.408, 9.606], [4.55, 7.909, 7.214], [4.887, 1.844, 9.933], [6.599, 3.22, 7.762], [0.977, 0.293, 7.676], [2.572, 4.368, 7.895], [7.726, 2.503, 11.581], [0.05, 10.424, 8.929], [0.522, 6.205, 11.198], [7.43, 9.005, 10.252], [10.41, 6.859, 5.073], [5.359, 8.485, 11.844], [3.802, 6.824, 6.249], [7.776, 2.335, 9.968], [9.294, 2.764, 6.138], [8.07, 4.824, 9.536], [5.089, 1.95, 5.866], [6.441, 7.83, 10.809], [2.684, 3.952, 9.473], [7.906, 3.385, 8.739], [3.737, 3.189, 11.793], [3.947, 0.714, 7.767], [4.213, 0.515, 12.126], [9.305, 6.053, 7.289], [10.375, 1.22, 9.868], [6.349, 5.993, 7.244], [1.203, 2.652, 11.492], [4.776, 1.934, 11.547], [7.565, 9.588, 8.738], [6.233, 4.165, 5.307], [2.735, 8.952, 11.655], [6.339, 5.727, 5.638], [6.504, 0.295, 8.512], [4.971, 0.544, 8.976], [1.152, 9.133, 11.394], [2.498, 0.951, 5.622], [7.126, 8.416, 7.719], [6.422, 2.822, 6.175], [9.533, 4.225, 5.413], [9.665, 5.481, 11.656], [5.667, 7.172, 9.534], [0.26, 0.29, 19.277], [4.447, 9.774, 9.823], [5.906, 7.376, 7.949], [1.962, 3.029, 21.998], [9.98, 3.427, 18.891], [3.729, 4.154, 22.612], [8.98, 6.93, 25.843], [5.506, 8.044, 22.133], [1.976, 8.184, 24.258], [9.192, 9.332, 20.549], [1.98, 0.209, 24.453], [3.729, 9.596, 24.742], [5.479, 8.184, 24.26], [7.214, 5.508, 20.812], [0.232, 5.78, 26.266], [3.729, 2.973, 26.213], [8.979, 5.457, 24.457], [0.229, 8.22, 26.215], [5.478, 2.933, 24.257], [7.225, 2.972, 26.212], [7.228, 8.222, 26.218], [3.73, 0.533, 26.267], [0.209, 3.873, 22.656], [6.95, 8.715, 19.336], [5.544, 4.17, 20.676], [3.729, 4.345, 24.742], [0.229, 9.595, 24.745], [9.139, 2.071, 17.882], [6.92, 5.25, 18.6], [0.23, 2.972, 26.211], [7.228, 0.533, 26.271], [1.98, 2.935, 24.257], [7.052, 1.71, 21.931], [0.269, 6.871, 22.142], [3.73, 5.782, 26.269], [2.299, 4.186, 20.502], [8.978, 8.184, 24.26], [5.481, 0.208, 24.453], [3.867, 5.387, 20.815], [4.113, 4.944, 18.576], [5.478, 5.459, 24.454], [2.464, 6.925, 19.984], [7.229, 9.595, 24.747], [3.649, 6.844, 22.257], [1.981, 6.929, 25.84], [9.068, 7.897, 22.113], [0.196, 8.054, 18.578], [8.971, 2.924, 22.079], [8.978, 0.208, 24.458], [8.808, 9.752, 17.869], [5.48, 1.68, 25.84], [7.326, 4.18, 22.584], [8.979, 1.68, 25.842], [5.479, 6.93, 25.843], [7.228, 5.783, 26.267], [8.242, 9.463, 13.007], [7.362, 0.015, 20.872], [3.6, 9.367, 22.574], [0.23, 0.532, 26.267], [1.98, 1.682, 25.84], [5.526, 6.721, 20.574], [1.724, 9.343, 20.64], [1.904, 7.954, 22.174], [7.228, 4.346, 24.742], [8.25, 7.188, 17.483], [0.23, 4.345, 24.741], [3.854, 9.288, 18.941], [0.208, 9.416, 22.596], [0.188, 2.348, 20.644], [3.545, -0.04, 20.77], [1.982, 5.46, 24.45], [5.492, 2.884, 22.183], [3.725, 8.223, 26.212], [8.978, 2.934, 24.258], [7.449, 1.242, 17.253], [5.356, 7.467, 17.457], [9.473, 4.631, 17.202], [9.548, 8.387, 15.184], [8.017, 0.276, 15.551], [7.609, 2.93, 15.829], [5.596, 4.484, 17.788], [1.248, 6.707, 18.709], [5.565, 4.962, 16.199], [8.491, 8.286, 18.709], [7.163, 0.907, 19.195], [5.805, 10.302, 17.103], [1.31, 3.139, 17.926], [0.295, 5.407, 19.251], [10.326, 3.047, 15.026], [5.915, 2.769, 17.819], [6.792, 8.281, 15.036], [2.393, 1.809, 17.551], [9.249, 0.858, 21.797], [1.789, 5.218, 11.542], [8.697, 5.183, 14.577], [1.945, 6.38, 17.236], [1.736, 0.94, 21.785], [8.628, 3.962, 20.358], [5.435, 9.786, 21.004], [8.163, 9.202, 14.67], [8.663, 6.911, 20.208], [0.266, 0.25, 20.936], [3.578, 2.35, 16.498], [4.002, 1.742, 21.596], [4.671, 8.999, 17.407], [9.035, 3.936, 15.624], [7.31, 9.279, 22.606], [3.096, 1.283, 19.078], [3.513, 9.014, 16.202], [7.291, 6.813, 22.376], [1.564, 0.556, 16.83]]}, "run_times": ["melt and quench of 2 cells with the learned potential PET-MAD, 64 runs (180 atoms): 2,883 to 8,793 s each on 4 vCPUs (AMD EPYC, Intel Xeon).", "r²SCAN relaxation, 114 runs (180 atoms): 167 to 1,161 s each on 16 vCPUs (AMD EPYC, Intel Xeon).", "HSE06 single point, 4 runs (180 atoms): 916 to 1,909 s each on 16 vCPUs (AMD EPYC, Intel Xeon).", "r²SCAN relaxation (180 atoms): 895 s on 16 vCPUs (AMD EPYC)."]}